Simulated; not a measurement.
{"formula": "Ni2NbBO6", "space_group": "Pnma", "property": "Bader charges", "method": {"name": "r²SCAN+U (U = 2.4 eV on Ni), with Bader's analysis of the density", "program": "our DFT code", "known_error": "In our tests on over 100 crystals, our DFT code's and VASP's mean charges of an element differed by 0.01 e in the median, and by about 0.3 e at most, in perchlorates, where our DFT code's match a calculation with all the electrons."}, "notes": ["Sites are numbered by element in the order of the structure's list, and are given only where an element's atoms differ by 0.05 e or more.", "A Bader charge is not an oxidation state: in a salt it's usually smaller, and in an alloy it also counts how the atoms share the space.", "Our own script averages the atoms' charges, and gives any maximum of the density on a bond between two like atoms of a non-metal or metalloid to those atoms.", "The remaining notes are on the crystal's structure and ground state.", "In our tests on oxides of divalent Mn or Ni, the gap in r²SCAN with a U was mostly too narrow, by up to 1.8 eV.", "r²SCAN+U can choose the wrong magnetic order, or give one to a crystal that really has none."], "values": {"mean_charges_e": {"Ni": 1.37, "Nb": 2.83, "B": 2.42, "O": -1.33}, "charges_of_unlike_sites_e": {"O1": -1.38, "O2": -1.48, "O3": -1.14, "O4": -1.42}, "mean_basin_volumes_Å3": {"Ni": 8.8, "Nb": 9.4, "B": 1.2, "O": 11.6}}, "structure": {"cell": {"a": 10.091, "b": 8.633, "c": 4.496}, "sites": [["Ni", "8d", 0.1354, 0.0701, 0.0207], ["Nb", "4c", 0.4195, 0.25, 0.0251], ["B", "4c", 0.2261, 0.25, 0.5909], ["O", "4c", 0.0844, 0.25, 0.7168], ["O", "4c", 0.2271, 0.25, 0.2721], ["O", "8d", 0.0393, 0.5836, 0.7587], ["O", "8d", 0.2081, 0.6158, 0.2404]], "relaxed_in": "r²SCAN+U (U = 2.4 eV on Ni)", "starting_structure": "a measured one from the Crystallography Open Database"}, "ground_state": {"method": "r²SCAN+U", "program": "our DFT code", "energy_above_hull_meV_per_atom": 0, "magnetic_order": "antiferromagnetic"}, "run_times": {"this_property": ["Our DFT code, r²SCAN+U single point with Bader charges (40 atoms, 108 k-points, spin-polarised): 78 s on 16 vCPUs (AMD EPYC)."]}}